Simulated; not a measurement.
{"material": "Ni₃Sb on ZnO(10-10)", "family": "contacts to zinc oxide and gallium oxide", "design": {"semiconductor": "ZnO", "face": "(10-10)", "contact": "Ni3Sb"}, "name": "Ni₃Sb on ZnO(10-10)", "semiconductor": "ZnO", "semiconductor_face": "(10-10)", "contact": "Ni3Sb", "contact_structure": "relaxed from COD 1537947", "contact_space_group": "Pmmn", "spin": "none, so any magnetic order is left out", "terminating_element": null, "segregated_element": null, "method": "Periodic cells of alternating semiconductor and contact, each with two interfaces and its own orientation of the contact, which takes the strain. The learned potential PET-MAD chose each cell's endings and arrangement. Our DFT code then relaxed all but the semiconductor's middle in r²SCAN (PAW, 480 eV). A barrier joins r²SCAN's Fermi level to the bulk's HSE06 band edges through the electrostatic potential in that middle, with spin–orbit coupling in the valence edge. It and the interface energy are means of the cell's two interfaces. The interface energy is against the bulk semiconductor and the strained contact, whose strain energy is the learned potential's, at the chemical potentials given, which are in the middle of any range that is left free, and against the pure element for any added atoms. That with no reservoir has each cell at the potentials that favour it least, of those that the two crystals allow. A relaxation has settled once its forces are under 0.12 eV/Å and the next step promises under 0.03 eV, or once they are under 0.35 eV/Å and two steps have gained under 0.03 eV.", "check_against_measurements": {"summary": "This method failed its comparison with measurements on such contacts. Against published electron barriers of 28 contacts on ZnO and β-Ga₂O₃, it was 0.57 eV off (root mean square), and 0.28 eV too low on average. The difference between two contacts was 0.75 eV off, which is worse than the 0.25 eV of predicting none, as it makes barriers vary with the metal far more than measured ones do. Compounds and interface energies are unchecked. That comparison came before the search was made to favour stoichiometric faces, and a rerun of most of its cases was still worse than predicting none. The calculated gaps of ZnO and β-Ga₂O₃ are only 2.50 and 4.19 eV, against a measured 3.35 (as quoted in Allen's thesis, University of Canterbury, 2008) and 4.88 (as quoted by Mock et al., Physical Review B 96, 245205, 2017), so hole barriers are probably too low. So these values are this method's, and aren't known to be a real contact's.", "properties": {}}, "notes": ["every interface is clean and at 0 K; the search lets the outer 3 to 4 Å of each crystal mix, which for a reactive metal can take up most or all of the contact, as that may be only 11 Å thick", "the search is short and can miss the lowest arrangement, and the barriers have no image lowering or band bending", "the k-mesh is shifted to leave out the zone's centre, so states at a band's very edge aren't sampled; a negative barrier means that the Fermi level lies in the band, and its size is rough", "VASP supplied the band edges' small steps from the k-mesh to the true extrema, and the spin–orbit shift", "in choosing the cells, any more or less O than a stoichiometric face has was priced at whichever end of the semiconductor's range of chemical potentials favours it least"], "caution": "Some of these results are doubtful; see the notes after them.", "electron_barrier_eV": 0.11, "hole_barrier_eV": 2.39, "hse06_band_gap_eV": 2.5, "interface_energy_J_per_m2": 1.1, "interface_energy_with_no_reservoir_J_per_m2": 1.18, "values_are": "means over the cells", "cells_without_a_result": 0, "barrier_standard_error_eV": 0.16, "barrier_standard_error_is": "from the 0.27 eV by which such a contact's cells usually scatter", "chemical_potentials_against_the_elements_eV": {"Zn": -1.64, "O": -1.64, "Ni": -0.07, "Sb": -0.2}, "cells": [{"contact_face": "(001)", "contact_strains_percent": [1.7, -0.9], "area_angstrom2": 67.7, "formula": "Ni60O64Sb24Zn64", "electron_barrier_eV": 0.14, "hole_barrier_eV": 2.36, "interface_energy_J_per_m2": 0.96, "rough_electron_barriers_at_the_semiconductors_upper_and_lower_faces_from_the_field_in_its_middle_eV": [0.43, -0.15], "k_mesh": [6, 2, 1], "largest_force_eV_per_angstrom": 0.08, "relaxation_settled": true, "thickest_mixed_layer_angstrom": 0.0, "contact_atoms": 84, "contact_atoms_over_3.6_angstrom_from_the_semiconductors": 72, "structure_from_the_learned_potential": {"lattice_angstrom": [[0.0, 5.226, 0.0], [-12.955, 0.0, 0.0], [4.854, -0.016, 39.802]], "species": ["Ni", "Ni", "Ni", "Ni", "Ni", "Ni", "Ni", "Ni", "Ni", "Sb", "Sb", "Sb", "Sb", "Sb", "Sb", "Ni", "Ni", "Ni", "Ni", "O", "O", "O", "O", "Zn", "Zn", "Zn", "Zn", "Zn", "Zn", "O", "Zn", "Zn", "O", "O", "O", "O", "O", "O", "O", "Zn", "Zn", "Zn", "Zn", "O", "O", "O", "O", "Zn", "Zn", "Zn", "Zn", "Zn", "O", "Zn", "O", "Zn", "O", "Zn", "O", "Zn", "O", "Zn", "O", "Zn", "O", "Zn", "O", "Zn", "O", "Zn", "O", "Zn", "O", "Zn", "O", "Zn", "O", "Zn", "O", "Zn", "O", "Zn", "O", "Zn", "O", "Zn", "O", "Zn", "O", "Zn", "O", "Zn", "O", "Zn", "O", "Zn", "O", "Zn", "O", "Zn", "O", "Zn", "O", "Zn", "O", "Zn", "O", "Zn", "O", "Zn", "O", "Zn", "O", "Zn", "O", "Zn", "O", "Zn", "Zn", "Zn", "O", "O", "O", "Zn", "Zn", "Zn", "Zn", "O", "O", "O", "O", "O", "O", "Zn", "Zn", "O", "O", "Zn", "Zn", "Zn", "Zn", "Zn", "Zn", "O", "O", "O", "O", "Ni", "Ni", "Sb", "Sb", "Sb", "Sb", "Sb", "Ni", "Sb", "Ni", "Ni", "Ni", "Ni", "Ni", "Ni", "Ni", "Ni", "Ni", "Ni", "Ni", "Ni", "Ni", "Ni", "Ni", "Ni", "Ni", "Sb", "Sb", "Sb", "Sb", "Sb", "Sb", "Ni", "Ni", "Ni", "Ni", "Ni", "Ni", "Ni", "Ni", "Ni", "Ni", "Ni", "Ni", "Ni", "Ni", "Ni", "Ni", "Ni", "Ni", "Sb", "Sb", "Sb", "Sb", "Sb", "Sb", "Ni", "Ni", "Ni", "Ni", "Ni", "Ni", "Ni", "Ni", "Ni"], "cartesian_positions_angstrom": [[-2.14, 2.247, -14.676], [-10.81, 2.248, -14.674], [-2.137, 4.798, -14.652], [-6.474, 4.805, -14.668], [-10.811, 4.798, -14.652], [-6.474, 2.234, -14.668], [-12.951, 0.94, -14.026], [-8.614, 0.913, -14.052], [-4.333, 0.914, -14.051], [-8.65, 3.544, -14.012], [-4.296, 3.544, -14.01], [-12.953, 3.532, -13.902], [-2.275, 0.894, -12.519], [-10.671, 0.893, -12.518], [-6.475, 0.833, -12.488], [-2.036, 3.431, -12.293], [-10.929, 3.431, -12.289], [-4.46, 2.203, -11.886], [-8.497, 2.204, -11.888], [-1.651, 3.252, -10.342], [-11.31, 3.25, -10.34], [-8.114, 3.25, -10.31], [-4.846, 3.251, -10.309], [-8.088, 5.223, -10.257], [-4.875, 5.224, -10.258], [-11.317, 5.177, -10.112], [-1.647, 5.179, -10.111], [-12.959, 2.612, -9.459], [-6.48, 2.604, -9.373], [-12.959, 0.628, -9.339], [-3.236, 2.596, -9.344], [-9.722, 2.594, -9.343], [-3.282, 0.61, -9.268], [-9.681, 0.608, -9.267], [-6.482, 0.617, -9.264], [-0.001, 3.223, -7.563], [-6.478, 3.227, -7.501], [-3.235, 3.225, -7.485], [-9.722, 3.224, -7.484], [-12.956, 5.2, -7.431], [-6.479, 5.204, -7.408], [-9.701, 5.199, -7.389], [-3.257, 5.199, -7.389], [-1.614, 0.622, -6.538], [-11.345, 0.622, -6.538], [-4.866, 0.627, -6.506], [-8.092, 0.627, -6.506], [-1.602, 2.606, -6.554], [-11.355, 2.606, -6.554], [-8.092, 2.604, -6.539], [-4.864, 2.604, -6.54], [-4.86, -0.004, -4.636], [-4.858, 3.244, -4.682], [-1.619, 0.0, -4.65], [-1.616, 3.244, -4.696], [-11.336, 0.0, -4.65], [-11.339, 3.244, -4.696], [-8.095, -0.004, -4.636], [-8.097, 3.244, -4.682], [-6.478, 2.62, -3.74], [-6.478, 0.64, -3.74], [-3.239, 2.62, -3.74], [-3.239, 0.64, -3.74], [0.0, 2.62, -3.74], [0.0, 0.64, -3.74], [-9.716, 2.62, -3.74], [-9.716, 0.64, -3.74], [-3.239, 0.008, -1.87], [-3.239, 3.253, -1.87], [0.0, 0.008, -1.87], [0.0, 3.253, -1.87], [-9.716, 0.008, -1.87], [-9.716, 3.253, -1.87], [-6.478, 0.008, -1.87], [-6.478, 3.253, -1.87], [-4.858, 2.62, -0.935], [-4.858, 0.64, -0.935], [-1.619, 2.62, -0.935], [-1.619, 0.64, -0.935], [-11.336, 2.62, -0.935], [-11.336, 0.64, -0.935], [-8.097, 2.62, -0.935], [-8.097, 0.64, -0.935], [-1.619, 0.008, 0.935], [-1.619, 3.253, 0.935], [-11.336, 0.008, 0.935], [-11.336, 3.253, 0.935], [-8.097, 0.008, 0.935], [-8.097, 3.253, 0.935], [-4.858, 0.008, 0.935], [-4.858, 3.253, 0.935], [-3.239, 2.62, 1.87], [-3.239, 0.64, 1.87], [0.0, 2.62, 1.87], [0.0, 0.64, 1.87], [-9.716, 2.62, 1.87], [-9.716, 0.64, 1.87], [-6.478, 2.62, 1.87], [-6.478, 0.64, 1.87], [0.0, 0.008, 3.74], [0.0, 3.253, 3.74], [-9.716, 0.008, 3.74], [-9.716, 3.253, 3.74], [-6.478, 0.008, 3.74], [-6.478, 3.253, 3.74], [-3.239, 0.008, 3.74], [-3.239, 3.253, 3.74], [-1.619, 2.608, 4.634], [-1.619, 0.635, 4.662], [-11.335, 2.616, 4.654], [-11.333, 0.635, 4.682], [-8.097, 2.618, 4.666], [-8.097, 0.635, 4.686], [-4.859, 2.616, 4.654], [-4.861, 0.636, 4.682], [-1.619, 5.226, 6.529], [-1.618, 3.251, 6.49], [-8.097, 5.233, 6.558], [-4.875, 5.239, 6.556], [-11.319, 5.238, 6.557], [-4.866, 3.255, 6.525], [-11.325, 3.254, 6.525], [-8.096, 3.247, 6.547], [-3.228, 2.604, 7.388], [-0.007, 2.604, 7.389], [-6.468, 2.608, 7.438], [-9.723, 2.608, 7.439], [-3.234, 0.633, 7.462], [-0.005, 0.632, 7.463], [-6.492, 0.633, 7.52], [-9.703, 0.632, 7.521], [-3.203, 3.261, 9.248], [-0.034, 3.258, 9.249], [-3.274, 5.242, 9.349], [-12.92, 5.24, 9.349], [-6.45, 3.266, 9.333], [-9.742, 3.264, 9.334], [-6.451, 5.251, 9.426], [-9.744, 5.25, 9.428], [-8.095, 2.582, 10.087], [-4.815, 2.554, 10.146], [-11.375, 2.551, 10.148], [-1.619, 2.613, 10.191], [-4.845, 0.667, 10.238], [-11.352, 0.664, 10.242], [-1.62, 0.657, 10.299], [-8.097, 0.659, 10.372], [-1.616, 4.794, 11.848], [-8.1, 0.829, 12.328], [-12.413, 3.545, 12.504], [-3.773, 3.546, 12.503], [-8.094, 3.505, 12.588], [-5.932, 0.907, 13.909], [-10.258, 0.908, 13.912], [-1.616, 3.491, 13.951], [-1.617, 0.927, 13.975], [-5.928, 3.529, 14.015], [-10.26, 3.532, 14.016], [-3.779, 4.858, 14.646], [-12.412, 4.859, 14.646], [-3.785, 2.194, 14.648], [-12.405, 2.195, 14.648], [-8.095, 2.163, 14.693], [-8.095, 4.861, 14.706], [-5.942, 4.851, 16.203], [-10.249, 4.851, 16.206], [-1.618, 4.838, 16.191], [-5.939, 2.195, 16.198], [-10.254, 2.196, 16.2], [-1.619, 2.23, 16.2], [-3.778, 0.908, 16.833], [-8.095, 0.91, 16.883], [-12.413, 0.908, 16.833], [-3.785, 3.524, 16.847], [-8.095, 3.517, 16.869], [-12.406, 3.524, 16.847], [-5.936, 0.91, 18.482], [-10.257, 0.91, 18.483], [-1.619, 0.912, 18.462], [-5.94, 3.522, 18.477], [-10.252, 3.522, 18.477], [-1.619, 3.527, 18.471], [-3.778, 4.835, 19.108], [-8.097, 4.832, 19.135], [-12.416, 4.836, 19.108], [-3.779, 2.211, 19.109], [-8.098, 2.209, 19.139], [-12.417, 2.211, 19.11], [-5.938, 4.825, 20.68], [-10.255, 4.824, 20.68], [-1.62, 4.826, 20.668], [-5.939, 2.218, 20.683], [-10.257, 2.218, 20.684], [-1.62, 2.22, 20.67], [-3.781, 0.912, 21.303], [-8.097, 0.907, 21.34], [-12.412, 0.912, 21.303], [-3.777, 3.525, 21.305], [-8.097, 3.522, 21.331], [-12.416, 3.525, 21.306], [-5.945, 0.902, 22.955], [-10.25, 0.901, 22.954], [-1.62, 0.907, 22.935], [-5.94, 3.521, 22.941], [-10.254, 3.521, 22.941], [-1.619, 3.517, 22.948], [-3.781, 4.836, 23.566], [-8.098, 4.807, 23.617], [-12.416, 4.836, 23.567], [-3.786, 2.228, 23.563], [-8.099, 2.236, 23.604], [-12.411, 2.228, 23.565]]}, "structure_relaxed_in_r2scan": {"lattice_angstrom": [[0.0, 5.226, 0.0], [-12.955, 0.0, 0.0], [4.856, -0.001, 39.803]], "species": ["Ni", "Ni", "Ni", "Ni", "Ni", "Ni", "Ni", "Ni", "Ni", "Sb", "Sb", "Sb", "Sb", "Sb", "Sb", "Ni", "Ni", "Ni", "Ni", "O", "O", "O", "O", "Zn", "Zn", "Zn", "Zn", "Zn", "Zn", "O", "Zn", "Zn", "O", "O", "O", "O", "O", "O", "O", "Zn", "Zn", "Zn", "Zn", "O", "O", "O", "O", "Zn", "Zn", "Zn", "Zn", "Zn", "O", "Zn", "O", "Zn", "O", "Zn", "O", "Zn", "O", "Zn", "O", "Zn", "O", "Zn", "O", "Zn", "O", "Zn", "O", "Zn", "O", "Zn", "O", "Zn", "O", "Zn", "O", "Zn", "O", "Zn", "O", "Zn", "O", "Zn", "O", "Zn", "O", "Zn", "O", "Zn", "O", "Zn", "O", "Zn", "O", "Zn", "O", "Zn", "O", "Zn", "O", "Zn", "O", "Zn", "O", "Zn", "O", "Zn", "O", "Zn", "O", "Zn", "O", "Zn", "O", "Zn", "Zn", "Zn", "O", "O", "O", "Zn", "Zn", "Zn", "Zn", "O", "O", "O", "O", "O", "O", "Zn", "Zn", "O", "O", "Zn", "Zn", "Zn", "Zn", "Zn", "Zn", "O", "O", "O", "O", "Ni", "Ni", "Sb", "Sb", "Sb", "Sb", "Sb", "Ni", "Sb", "Ni", "Ni", "Ni", "Ni", "Ni", "Ni", "Ni", "Ni", "Ni", "Ni", "Ni", "Ni", "Ni", "Ni", "Ni", "Ni", "Ni", "Sb", "Sb", "Sb", "Sb", "Sb", "Sb", "Ni", "Ni", "Ni", "Ni", "Ni", "Ni", "Ni", "Ni", "Ni", "Ni", "Ni", "Ni", "Ni", "Ni", "Ni", "Ni", "Ni", "Ni", "Sb", "Sb", "Sb", "Sb", "Sb", "Sb", "Ni", "Ni", "Ni", "Ni", "Ni", "Ni", "Ni", "Ni", "Ni"], "cartesian_positions_angstrom": [[-2.134, 2.245, -14.68], [-10.818, 2.245, -14.679], [-2.134, 4.783, -14.649], [-6.476, 4.794, -14.661], [-10.818, 4.783, -14.649], [-6.476, 2.232, -14.664], [-12.953, 0.927, -14.024], [-8.625, 0.905, -14.031], [-4.327, 0.905, -14.031], [-8.659, 3.535, -14.003], [-4.292, 3.535, -14.002], [-12.954, 3.522, -13.898], [-2.248, 0.9, -12.531], [-10.704, 0.899, -12.531], [-6.476, 0.856, -12.508], [-2.052, 3.422, -12.301], [-10.904, 3.422, -12.3], [-4.442, 2.199, -11.873], [-8.512, 2.199, -11.873], [-1.646, 3.275, -10.328], [-11.311, 3.274, -10.328], [-8.111, 3.28, -10.303], [-4.846, 3.28, -10.303], [-8.09, 5.253, -10.29], [-4.868, 5.252, -10.29], [-11.315, 5.201, -10.129], [-1.643, 5.201, -10.129], [-12.956, 2.625, -9.475], [-6.478, 2.628, -9.388], [-12.956, 0.644, -9.329], [-3.236, 2.61, -9.355], [-9.721, 2.61, -9.355], [-3.281, 0.624, -9.264], [-9.678, 0.624, -9.264], [-6.479, 0.641, -9.276], [-0.001, 3.23, -7.552], [-6.478, 3.237, -7.493], [-3.237, 3.23, -7.477], [-9.72, 3.229, -7.477], [-12.956, 5.206, -7.445], [-6.478, 5.216, -7.437], [-9.697, 5.205, -7.408], [-3.259, 5.205, -7.408], [-1.615, 0.625, -6.532], [-11.342, 0.625, -6.532], [-4.867, 0.631, -6.503], [-8.089, 0.631, -6.503], [-1.602, 2.608, -6.564], [-11.354, 2.608, -6.564], [-8.091, 2.606, -6.547], [-4.865, 2.606, -6.547], [-4.86, -0.004, -4.648], [-4.858, 3.244, -4.675], [-1.619, -0.0, -4.661], [-1.616, 3.244, -4.688], [-11.336, -0.0, -4.661], [-11.339, 3.244, -4.688], [-8.095, -0.004, -4.648], [-8.097, 3.244, -4.675], [-6.478, 2.62, -3.74], [-6.478, 0.64, -3.74], [-3.239, 2.62, -3.74], [-3.239, 0.64, -3.74], [0.0, 2.62, -3.74], [0.0, 0.64, -3.74], [-9.716, 2.62, -3.74], [-9.716, 0.64, -3.74], [-3.239, 0.008, -1.87], [-3.239, 3.253, -1.87], [0.0, 0.008, -1.87], [0.0, 3.253, -1.87], [-9.716, 0.008, -1.87], [-9.716, 3.253, -1.87], [-6.478, 0.008, -1.87], [-6.478, 3.253, -1.87], [-4.858, 2.62, -0.935], [-4.858, 0.64, -0.935], [-1.619, 2.62, -0.935], [-1.619, 0.64, -0.935], [-11.336, 2.62, -0.935], [-11.336, 0.64, -0.935], [-8.097, 2.62, -0.935], [-8.097, 0.64, -0.935], [-1.619, 0.008, 0.935], [-1.619, 3.253, 0.935], [-11.336, 0.008, 0.935], [-11.336, 3.253, 0.935], [-8.097, 0.008, 0.935], [-8.097, 3.253, 0.935], [-4.858, 0.008, 0.935], [-4.858, 3.253, 0.935], [-3.239, 2.62, 1.87], [-3.239, 0.64, 1.87], [0.0, 2.62, 1.87], [0.0, 0.64, 1.87], [-9.716, 2.62, 1.87], [-9.716, 0.64, 1.87], [-6.478, 2.62, 1.87], [-6.478, 0.64, 1.87], [0.0, 0.008, 3.74], [0.0, 3.253, 3.74], [-9.716, 0.008, 3.74], [-9.716, 3.253, 3.74], [-6.478, 0.008, 3.74], [-6.478, 3.253, 3.74], [-3.239, 0.008, 3.74], [-3.239, 3.253, 3.74], [-1.619, 2.607, 4.644], [-1.619, 0.635, 4.653], [-11.335, 2.614, 4.665], [-11.333, 0.635, 4.676], [-8.097, 2.616, 4.676], [-8.097, 0.635, 4.678], [-4.859, 2.614, 4.665], [-4.861, 0.635, 4.676], [-1.619, 5.225, 6.53], [-1.619, 3.253, 6.488], [-8.097, 5.231, 6.563], [-4.873, 5.238, 6.566], [-11.32, 5.237, 6.566], [-4.865, 3.255, 6.522], [-11.328, 3.254, 6.522], [-8.097, 3.246, 6.543], [-3.227, 2.607, 7.408], [-0.011, 2.606, 7.409], [-6.468, 2.606, 7.452], [-9.725, 2.606, 7.453], [-3.229, 0.635, 7.452], [-0.009, 0.635, 7.453], [-6.492, 0.632, 7.509], [-9.701, 0.632, 7.509], [-3.2, 3.268, 9.25], [-0.037, 3.267, 9.251], [-3.259, 5.253, 9.357], [-12.934, 5.252, 9.358], [-6.452, 3.266, 9.329], [-9.741, 3.265, 9.329], [-6.456, 5.252, 9.439], [-9.738, 5.251, 9.44], [-8.097, 2.59, 10.113], [-4.813, 2.562, 10.156], [-11.379, 2.56, 10.157], [-1.619, 2.643, 10.243], [-4.842, 0.677, 10.219], [-11.351, 0.674, 10.222], [-1.619, 0.683, 10.304], [-8.097, 0.666, 10.364], [-1.618, 4.789, 11.854], [-8.098, 0.832, 12.35], [-12.424, 3.555, 12.504], [-3.766, 3.555, 12.504], [-8.094, 3.524, 12.587], [-5.948, 0.915, 13.925], [-10.243, 0.915, 13.926], [-1.618, 3.474, 13.944], [-1.618, 0.924, 13.998], [-5.928, 3.539, 14.001], [-10.261, 3.539, 14.0], [-3.783, 4.868, 14.631], [-12.407, 4.868, 14.631], [-3.797, 2.196, 14.635], [-12.394, 2.196, 14.635], [-8.095, 2.171, 14.678], [-8.095, 4.865, 14.704], [-5.933, 4.847, 16.203], [-10.258, 4.847, 16.203], [-1.618, 4.827, 16.187], [-5.933, 2.206, 16.197], [-10.259, 2.206, 16.197], [-1.618, 2.234, 16.2], [-3.77, 0.907, 16.817], [-8.096, 0.914, 16.855], [-12.422, 0.907, 16.818], [-3.782, 3.525, 16.85], [-8.096, 3.52, 16.87], [-12.409, 3.526, 16.85], [-5.938, 0.909, 18.47], [-10.255, 0.909, 18.47], [-1.619, 0.905, 18.456], [-5.94, 3.522, 18.482], [-10.253, 3.522, 18.482], [-1.619, 3.524, 18.486], [-3.778, 4.836, 19.109], [-8.097, 4.836, 19.131], [-12.415, 4.836, 19.109], [-3.775, 2.204, 19.103], [-8.097, 2.206, 19.133], [-12.418, 2.204, 19.103], [-5.936, 4.821, 20.679], [-10.257, 4.821, 20.679], [-1.619, 4.821, 20.678], [-5.939, 2.22, 20.677], [-10.255, 2.22, 20.677], [-1.619, 2.217, 20.668], [-3.78, 0.908, 21.303], [-8.097, 0.906, 21.327], [-12.414, 0.908, 21.303], [-3.78, 3.52, 21.312], [-8.097, 3.523, 21.334], [-12.414, 3.52, 21.312], [-5.942, 0.906, 22.948], [-10.252, 0.906, 22.947], [-1.62, 0.911, 22.931], [-5.931, 3.523, 22.952], [-10.264, 3.523, 22.952], [-1.62, 3.517, 22.956], [-3.776, 4.839, 23.584], [-8.097, 4.815, 23.618], [-12.419, 4.839, 23.584], [-3.78, 2.228, 23.578], [-8.097, 2.24, 23.597], [-12.415, 2.229, 23.579]]}}, {"contact_face": "(101)", "contact_strains_percent": [5.0, -0.9], "area_angstrom2": 33.8, "formula": "Ni25O32Sb10Zn32", "electron_barrier_eV": 0.13, "hole_barrier_eV": 2.37, "interface_energy_J_per_m2": 1.1, "rough_electron_barriers_at_the_semiconductors_upper_and_lower_faces_from_the_field_in_its_middle_eV": [0.23, 0.03], "k_mesh": [6, 4, 1], "largest_force_eV_per_angstrom": 0.105, "relaxation_settled": true, "thickest_mixed_layer_angstrom": 0.0, "contact_atoms": 35, "contact_atoms_over_3.6_angstrom_from_the_semiconductors": 28, "structure_from_the_learned_potential": {"lattice_angstrom": [[0.0, 5.226, 0.0], [-6.478, 0.0, 0.0], [-1.158, -0.259, 37.178]], "species": ["Ni", "Sb", "Ni", "Ni", "Ni", "Ni", "Sb", "Sb", "Ni", "O", "O", "Zn", "Zn", "Zn", "Zn", "O", "O", "O", "O", "Zn", "Zn", "O", "O", "Zn", "Zn", "Zn", "O", "Zn", "O", "Zn", "O", "Zn", "O", "Zn", "O", "Zn", "O", "Zn", "O", "Zn", "O", "Zn", "O", "Zn", "O", "Zn", "O", "Zn", "O", "Zn", "O", "Zn", "O", "Zn", "O", "Zn", "O", "Zn", "Zn", "O", "O", "Zn", "Zn", "O", "O", "O", "Zn", "O", "Zn", "Zn", "O", "O", "Zn", "Ni", "Sb", "Sb", "Ni", "Ni", "Ni", "Ni", "Ni", "Sb", "Ni", "Sb", "Ni", "Ni", "Ni", "Ni", "Ni", "Ni", "Sb", "Sb", "Ni", "Ni", "Ni", "Ni", "Ni", "Ni", "Sb"], "cartesian_positions_angstrom": [[-1.277, 3.432, -15.495], [-1.291, 0.805, -15.386], [-5.826, 2.151, -14.377], [-5.783, 4.703, -14.37], [-2.949, 2.154, -13.96], [-2.984, 4.708, -13.949], [-1.067, 3.445, -12.859], [-4.593, 0.858, -12.621], [-5.076, 3.43, -12.285], [-4.858, 3.218, -10.301], [-1.614, 3.207, -10.253], [-4.872, 5.159, -10.176], [-1.637, 5.061, -9.927], [-3.242, 2.582, -9.399], [-6.47, 2.582, -9.382], [-0.003, 0.608, -9.307], [-3.257, 0.608, -9.291], [-3.244, 3.219, -7.507], [-6.473, 3.221, -7.498], [-6.469, 5.192, -7.396], [-3.254, 5.189, -7.388], [-1.621, 0.62, -6.534], [-4.863, 0.627, -6.517], [-1.622, 2.605, -6.552], [-4.857, 2.608, -6.541], [-4.859, -0.004, -4.634], [-4.858, 3.245, -4.683], [-1.619, -0.003, -4.645], [-1.62, 3.243, -4.691], [0.0, 2.62, -3.74], [0.0, 0.64, -3.74], [-3.239, 2.62, -3.74], [-3.239, 0.64, -3.74], [-3.239, 0.008, -1.87], [-3.239, 3.253, -1.87], [0.0, 0.008, -1.87], [0.0, 3.253, -1.87], [-4.858, 2.62, -0.935], [-4.858, 0.64, -0.935], [-1.619, 2.62, -0.935], [-1.619, 0.64, -0.935], [-1.619, 0.008, 0.935], [-1.619, 3.253, 0.935], [-4.858, 0.008, 0.935], [-4.858, 3.253, 0.935], [-3.239, 2.62, 1.87], [-3.239, 0.64, 1.87], [0.0, 2.62, 1.87], [0.0, 0.64, 1.87], [0.0, 0.008, 3.74], [0.0, 3.253, 3.74], [-3.239, 0.008, 3.74], [-3.239, 3.253, 3.74], [-1.62, 2.618, 4.66], [-1.62, 0.635, 4.684], [-4.857, 2.614, 4.64], [-4.857, 0.636, 4.677], [-4.847, 5.231, 6.535], [-1.624, 5.223, 6.542], [-4.852, 3.252, 6.512], [-1.627, 3.239, 6.548], [-6.458, 2.602, 7.409], [-3.262, 2.6, 7.434], [-6.474, 0.626, 7.472], [-3.236, 0.621, 7.507], [-6.438, 3.241, 9.29], [-6.456, 5.216, 9.33], [-3.295, 3.239, 9.324], [-3.242, 5.218, 9.382], [-1.617, 2.544, 10.012], [-1.6, 0.604, 10.263], [-4.855, 0.66, 10.281], [-4.868, 2.684, 10.376], [-1.278, 0.556, 12.216], [-5.221, 0.51, 12.503], [-1.673, 3.212, 12.532], [-5.432, 3.124, 12.777], [-3.391, 1.838, 13.774], [-3.407, 4.491, 13.797], [-0.525, 1.81, 14.286], [-0.499, 4.534, 14.299], [-5.026, 3.162, 15.36], [-5.044, 0.559, 15.371], [-2.241, 0.556, 15.71], [-2.212, 3.169, 15.698], [-0.214, 1.857, 16.832], [-0.212, 4.477, 16.834], [-3.912, 4.472, 17.252], [-3.909, 1.864, 17.256], [-1.935, 0.554, 18.327], [-1.919, 3.167, 18.335], [-5.567, 0.555, 18.738], [-5.546, 3.167, 18.724], [-3.553, 1.842, 19.834], [-3.559, 4.49, 19.83], [-0.815, 4.48, 20.234], [-0.819, 1.856, 20.236], [-5.312, 0.562, 21.358], [-5.272, 3.166, 21.311]]}, "structure_relaxed_in_r2scan": {"lattice_angstrom": [[0.0, 5.226, 0.0], [-6.478, 0.0, 0.0], [-1.175, -0.265, 37.187]], "species": ["Ni", "Sb", "Ni", "Ni", "Ni", "Ni", "Sb", "Sb", "Ni", "O", "O", "Zn", "Zn", "Zn", "Zn", "O", "O", "O", "O", "Zn", "Zn", "O", "O", "Zn", "Zn", "Zn", "O", "Zn", "O", "Zn", "O", "Zn", "O", "Zn", "O", "Zn", "O", "Zn", "O", "Zn", "O", "Zn", "O", "Zn", "O", "Zn", "O", "Zn", "O", "Zn", "O", "Zn", "O", "Zn", "O", "Zn", "O", "Zn", "Zn", "O", "O", "Zn", "Zn", "O", "O", "O", "Zn", "O", "Zn", "Zn", "O", "O", "Zn", "Ni", "Sb", "Sb", "Ni", "Ni", "Ni", "Ni", "Ni", "Sb", "Ni", "Sb", "Ni", "Ni", "Ni", "Ni", "Ni", "Ni", "Sb", "Sb", "Ni", "Ni", "Ni", "Ni", "Ni", "Ni", "Sb"], "cartesian_positions_angstrom": [[-1.263, 3.44, -15.531], [-1.283, 0.811, -15.413], [-5.826, 2.154, -14.409], [-5.776, 4.705, -14.399], [-2.92, 2.161, -13.983], [-2.959, 4.709, -13.988], [-1.049, 3.464, -12.906], [-4.572, 0.848, -12.665], [-5.094, 3.378, -12.29], [-4.873, 3.255, -10.287], [-1.628, 3.225, -10.169], [-4.869, 5.197, -10.214], [-1.635, 5.09, -9.958], [-3.266, 2.596, -9.402], [-6.47, 2.603, -9.379], [0.001, 0.625, -9.302], [-3.261, 0.623, -9.283], [-3.255, 3.228, -7.477], [-6.471, 3.231, -7.467], [-6.47, 5.201, -7.418], [-3.256, 5.196, -7.409], [-1.622, 0.626, -6.526], [-4.865, 0.63, -6.508], [-1.627, 2.61, -6.562], [-4.86, 2.608, -6.538], [-4.859, -0.004, -4.648], [-4.858, 3.246, -4.664], [-1.619, -0.003, -4.661], [-1.62, 3.243, -4.677], [0.0, 2.62, -3.74], [0.0, 0.64, -3.74], [-3.239, 2.62, -3.74], [-3.239, 0.64, -3.74], [-3.239, 0.008, -1.87], [-3.239, 3.253, -1.87], [0.0, 0.008, -1.87], [0.0, 3.253, -1.87], [-4.858, 2.62, -0.935], [-4.858, 0.64, -0.935], [-1.619, 2.62, -0.935], [-1.619, 0.64, -0.935], [-1.619, 0.008, 0.935], [-1.619, 3.253, 0.935], [-4.858, 0.008, 0.935], [-4.858, 3.253, 0.935], [-3.239, 2.62, 1.87], [-3.239, 0.64, 1.87], [0.0, 2.62, 1.87], [0.0, 0.64, 1.87], [0.0, 0.008, 3.74], [0.0, 3.253, 3.74], [-3.239, 0.008, 3.74], [-3.239, 3.253, 3.74], [-1.621, 2.615, 4.676], [-1.62, 0.633, 4.673], [-4.857, 2.61, 4.653], [-4.856, 0.634, 4.667], [-4.842, 5.227, 6.547], [-1.625, 5.221, 6.555], [-4.85, 3.25, 6.504], [-1.628, 3.238, 6.542], [-6.455, 2.601, 7.426], [-3.264, 2.597, 7.458], [-6.47, 0.626, 7.455], [-3.235, 0.62, 7.502], [-6.436, 3.249, 9.279], [-6.446, 5.223, 9.338], [-3.292, 3.242, 9.322], [-3.238, 5.221, 9.414], [-1.612, 2.562, 10.04], [-1.585, 0.619, 10.248], [-4.856, 0.678, 10.274], [-4.872, 2.697, 10.396], [-1.281, 0.559, 12.23], [-5.236, 0.519, 12.513], [-1.674, 3.224, 12.551], [-5.408, 3.128, 12.798], [-3.396, 1.845, 13.768], [-3.421, 4.501, 13.787], [-0.526, 1.817, 14.29], [-0.49, 4.538, 14.303], [-5.022, 3.164, 15.375], [-5.057, 0.564, 15.377], [-2.257, 0.562, 15.703], [-2.205, 3.179, 15.67], [-0.235, 1.858, 16.834], [-0.229, 4.48, 16.832], [-3.904, 4.476, 17.249], [-3.901, 1.864, 17.257], [-1.952, 0.556, 18.346], [-1.926, 3.172, 18.331], [-5.584, 0.557, 18.723], [-5.532, 3.168, 18.706], [-3.573, 1.839, 19.818], [-3.582, 4.499, 19.813], [-0.809, 4.472, 20.224], [-0.821, 1.868, 20.224], [-5.347, 0.566, 21.344], [-5.271, 3.164, 21.297]]}}, {"contact_face": "(100)", "contact_strains_percent": [-0.9, -3.6], "area_angstrom2": 67.7, "formula": "Ni54O64Sb21Zn64", "electron_barrier_eV": 0.05, "hole_barrier_eV": 2.45, "interface_energy_J_per_m2": 1.23, "rough_electron_barriers_at_the_semiconductors_upper_and_lower_faces_from_the_field_in_its_middle_eV": [0.21, -0.11], "k_mesh": [6, 2, 1], "largest_force_eV_per_angstrom": 0.06, "relaxation_settled": true, "thickest_mixed_layer_angstrom": 0.0, "contact_atoms": 75, "contact_atoms_over_3.6_angstrom_from_the_semiconductors": 60, "structure_from_the_learned_potential": {"lattice_angstrom": [[0.0, 5.226, 0.0], [-12.955, 0.0, 0.0], [0.391, -2.366, 37.599]], "species": ["Ni", "Ni", "Ni", "Ni", "Ni", "Ni", "Ni", "Ni", "Sb", "Sb", "Sb", "Ni", "Sb", "Sb", "Sb", "Ni", "Ni", "Ni", "Ni", "Ni", "O", "O", "Zn", "O", "O", "Zn", "Zn", "Zn", "Zn", "Zn", "Zn", "Zn", "O", "O", "O", "O", "O", "O", "O", "O", "Zn", "Zn", "Zn", "Zn", "O", "O", "O", "Zn", "O", "Zn", "Zn", "Zn", "Zn", "O", "Zn", "O", "Zn", "O", "Zn", "O", "Zn", "O", "Zn", "O", "Zn", "O", "Zn", "O", "Zn", "O", "Zn", "O", "Zn", "O", "Zn", "O", "Zn", "O", "Zn", "O", "Zn", "O", "Zn", "O", "Zn", "O", "Zn", "O", "Zn", "O", "Zn", "O", "Zn", "O", "Zn", "O", "Zn", "O", "Zn", "O", "Zn", "O", "Zn", "O", "Zn", "O", "Zn", "O", "Zn", "O", "Zn", "O", "Zn", "O", "Zn", "O", "Zn", "Zn", "Zn", "O", "O", "Zn", "O", "O", "Zn", "Zn", "Zn", "O", "Zn", "O", "O", "O", "O", "O", "O", "Zn", "O", "Zn", "Zn", "Zn", "Zn", "Zn", "Zn", "O", "O", "Zn", "O", "O", "Ni", "Ni", "Ni", "Sb", "Sb", "Ni", "Sb", "Sb", "Sb", "Ni", "Ni", "Ni", "Sb", "Ni", "Ni", "Ni", "Ni", "Ni", "Ni", "Sb", "Sb", "Sb", "Ni", "Ni", "Ni", "Ni", "Ni", "Ni", "Ni", "Ni", "Ni", "Ni", "Ni", "Ni", "Ni", "Ni", "Ni", "Ni", "Ni", "Ni", "Sb", "Sb", "Sb", "Sb", "Sb", "Sb", "Ni", "Ni", "Ni", "Ni", "Ni", "Ni", "Ni", "Ni", "Ni"], "cartesian_positions_angstrom": [[-11.326, 2.239, -14.63], [-7.008, 4.775, -14.57], [-7.011, 2.231, -14.573], [-0.527, 0.946, -14.572], [-2.705, 2.234, -14.537], [-11.369, 4.805, -14.558], [-2.669, 4.775, -14.5], [-9.143, 0.903, -14.302], [-4.851, 3.528, -14.194], [-9.187, 3.529, -14.233], [-0.51, 3.472, -14.278], [-4.848, 0.897, -14.095], [-11.0, 0.974, -12.508], [-6.992, 0.857, -12.467], [-2.761, 0.905, -12.421], [-0.374, -0.028, -12.41], [-7.544, 3.374, -12.274], [-11.52, 3.467, -12.297], [-2.095, 3.388, -12.21], [-4.878, 2.222, -11.944], [-4.866, 3.278, -10.322], [-8.055, 3.252, -10.364], [-4.836, 0.03, -10.303], [-11.362, 3.246, -10.338], [-1.69, 3.229, -10.29], [-8.068, 5.187, -10.144], [-1.604, 5.176, -10.115], [-11.367, 5.173, -10.102], [-9.697, 2.605, -9.464], [-0.035, 2.609, -9.414], [-6.468, 2.607, -9.359], [-3.286, 2.594, -9.325], [-9.692, 0.622, -9.32], [-6.432, 0.624, -9.271], [-3.248, 0.61, -9.256], [-0.008, 0.638, -9.255], [-9.715, 3.222, -7.568], [-6.484, 3.23, -7.493], [-0.004, 3.226, -7.526], [-3.247, 3.226, -7.468], [-6.464, 5.206, -7.404], [-9.706, 5.198, -7.425], [-3.25, 5.201, -7.389], [-12.958, 5.196, -7.375], [-8.097, 0.625, -6.53], [-11.32, 0.624, -6.533], [-1.622, 0.625, -6.512], [-11.327, 2.61, -6.575], [-4.861, 0.63, -6.501], [-8.115, 2.608, -6.558], [-1.612, 2.605, -6.543], [-4.872, 2.605, -6.526], [-4.858, -0.003, -4.633], [-4.859, 3.247, -4.674], [-1.622, -0.004, -4.637], [-1.617, 3.244, -4.685], [-11.334, -0.002, -4.648], [-11.334, 3.241, -4.707], [-8.096, -0.001, -4.649], [-8.1, 3.244, -4.696], [-6.478, 2.62, -3.74], [-6.478, 0.64, -3.74], [-3.239, 2.62, -3.74], [-3.239, 0.64, -3.74], [0.0, 2.62, -3.74], [0.0, 0.64, -3.74], [-9.716, 2.62, -3.74], [-9.716, 0.64, -3.74], [-3.239, 0.008, -1.87], [-3.239, 3.253, -1.87], [0.0, 0.008, -1.87], [0.0, 3.253, -1.87], [-9.716, 0.008, -1.87], [-9.716, 3.253, -1.87], [-6.478, 0.008, -1.87], [-6.478, 3.253, -1.87], [-4.858, 2.62, -0.935], [-4.858, 0.64, -0.935], [-1.619, 2.62, -0.935], [-1.619, 0.64, -0.935], [-11.336, 2.62, -0.935], [-11.336, 0.64, -0.935], [-8.097, 2.62, -0.935], [-8.097, 0.64, -0.935], [-1.619, 0.008, 0.935], [-1.619, 3.253, 0.935], [-11.336, 0.008, 0.935], [-11.336, 3.253, 0.935], [-8.097, 0.008, 0.935], [-8.097, 3.253, 0.935], [-4.858, 0.008, 0.935], [-4.858, 3.253, 0.935], [-3.239, 2.62, 1.87], [-3.239, 0.64, 1.87], [0.0, 2.62, 1.87], [0.0, 0.64, 1.87], [-9.716, 2.62, 1.87], [-9.716, 0.64, 1.87], [-6.478, 2.62, 1.87], [-6.478, 0.64, 1.87], [0.0, 0.008, 3.74], [0.0, 3.253, 3.74], [-9.716, 0.008, 3.74], [-9.716, 3.253, 3.74], [-6.478, 0.008, 3.74], [-6.478, 3.253, 3.74], [-3.239, 0.008, 3.74], [-3.239, 3.253, 3.74], [-1.616, 2.615, 4.646], [-1.622, 0.637, 4.675], [-11.333, 2.619, 4.662], [-11.337, 0.638, 4.686], [-8.098, 2.613, 4.65], [-8.093, 0.633, 4.685], [-4.862, 2.609, 4.638], [-4.861, 0.631, 4.687], [-1.617, 5.232, 6.538], [-4.885, 5.22, 6.55], [-8.09, 5.225, 6.55], [-8.089, 3.247, 6.517], [-4.884, 3.242, 6.508], [-11.334, 5.245, 6.562], [-1.61, 3.25, 6.519], [-11.314, 3.259, 6.536], [-3.251, 2.596, 7.355], [-12.937, 2.617, 7.414], [-6.49, 2.592, 7.426], [-3.252, 0.625, 7.473], [-9.695, 2.608, 7.442], [-0.017, 0.643, 7.49], [-9.699, 0.632, 7.492], [-6.482, 0.612, 7.551], [-3.278, 3.251, 9.223], [-6.48, 3.22, 9.297], [-12.93, 3.297, 9.294], [-3.246, 5.226, 9.338], [-9.649, 3.254, 9.314], [-9.74, 5.244, 9.382], [-12.942, 0.054, 9.402], [-6.51, 5.214, 9.429], [-1.621, 2.627, 10.031], [-4.85, 2.542, 10.153], [-11.317, 2.58, 10.165], [-11.336, 0.69, 10.212], [-1.658, 0.712, 10.284], [-8.092, 2.625, 10.313], [-4.841, 0.565, 10.367], [-8.129, 0.652, 10.409], [-8.486, 4.96, 12.081], [-4.406, 5.115, 12.176], [-2.028, 1.081, 12.217], [-2.025, 3.774, 12.422], [-6.454, 3.584, 12.455], [-4.165, 2.473, 12.484], [-10.792, 3.801, 12.486], [-8.849, 1.166, 14.21], [-0.197, 1.167, 14.256], [-8.841, 3.749, 14.25], [-0.142, 3.778, 14.229], [-4.528, 3.808, 14.483], [-4.564, 1.104, 14.504], [-6.748, 5.046, 14.509], [-2.403, 2.418, 14.502], [-2.372, 5.078, 14.538], [-11.008, 5.114, 14.55], [-10.996, 2.439, 14.567], [-6.71, 2.428, 14.609], [-10.437, 3.769, 16.662], [-1.791, 3.751, 16.633], [-6.126, 3.773, 16.693], [-8.313, 5.11, 16.536], [-12.627, 5.097, 16.544], [-3.945, 5.084, 16.685], [-8.316, 2.437, 16.554], [-12.615, 2.433, 16.543], [-3.967, 2.44, 16.649], [-10.447, 1.144, 16.644], [-1.793, 1.156, 16.63], [-6.142, 1.139, 16.687], [-7.705, 3.766, 18.812], [-12.024, 3.76, 18.765], [-3.385, 3.76, 18.858], [-9.813, 5.07, 18.787], [-1.189, 5.066, 18.773], [-5.492, 5.071, 18.826], [-9.811, 2.452, 18.776], [-1.184, 2.458, 18.782], [-5.498, 2.456, 18.818], [-7.704, 1.147, 18.805], [-12.023, 1.151, 18.755], [-3.381, 1.156, 18.871], [-10.433, 3.748, 20.898], [-1.803, 3.761, 20.934], [-6.121, 3.761, 20.936], [-8.314, 5.101, 21.059], [-12.6, 5.104, 20.944], [-3.992, 5.102, 21.121], [-8.296, 2.421, 21.052], [-12.609, 2.406, 20.985], [-3.99, 2.444, 21.142], [-10.437, 1.161, 20.893], [-1.804, 1.152, 20.942], [-6.127, 1.146, 20.929]]}, "structure_relaxed_in_r2scan": {"lattice_angstrom": [[0.0, 5.226, 0.0], [-12.955, 0.0, 0.0], [0.4, -2.357, 37.613]], "species": ["Ni", "Ni", "Ni", "Ni", "Ni", "Ni", "Ni", "Ni", "Sb", "Sb", "Sb", "Ni", "Sb", "Sb", "Sb", "Ni", "Ni", "Ni", "Ni", "Ni", "O", "O", "Zn", "O", "O", "Zn", "Zn", "Zn", "Zn", "Zn", "Zn", "Zn", "O", "O", "O", "O", "O", "O", "O", "O", "Zn", "Zn", "Zn", "Zn", "O", "O", "O", "Zn", "O", "Zn", "Zn", "Zn", "Zn", "O", "Zn", "O", "Zn", "O", "Zn", "O", "Zn", "O", "Zn", "O", "Zn", "O", "Zn", "O", "Zn", "O", "Zn", "O", "Zn", "O", "Zn", "O", "Zn", "O", "Zn", "O", "Zn", "O", "Zn", "O", "Zn", "O", "Zn", "O", "Zn", "O", "Zn", "O", "Zn", "O", "Zn", "O", "Zn", "O", "Zn", "O", "Zn", "O", "Zn", "O", "Zn", "O", "Zn", "O", "Zn", "O", "Zn", "O", "Zn", "O", "Zn", "O", "Zn", "Zn", "Zn", "O", "O", "Zn", "O", "O", "Zn", "Zn", "Zn", "O", "Zn", "O", "O", "O", "O", "O", "O", "Zn", "O", "Zn", "Zn", "Zn", "Zn", "Zn", "Zn", "O", "O", "Zn", "O", "O", "Ni", "Ni", "Ni", "Sb", "Sb", "Ni", "Sb", "Sb", "Sb", "Ni", "Ni", "Ni", "Sb", "Ni", "Ni", "Ni", "Ni", "Ni", "Ni", "Sb", "Sb", "Sb", "Ni", "Ni", "Ni", "Ni", "Ni", "Ni", "Ni", "Ni", "Ni", "Ni", "Ni", "Ni", "Ni", "Ni", "Ni", "Ni", "Ni", "Ni", "Sb", "Sb", "Sb", "Sb", "Sb", "Sb", "Ni", "Ni", "Ni", "Ni", "Ni", "Ni", "Ni", "Ni", "Ni"], "cartesian_positions_angstrom": [[-11.326, 2.243, -14.661], [-7.028, 4.762, -14.544], [-7.037, 2.231, -14.562], [-0.548, 0.947, -14.538], [-2.723, 2.239, -14.548], [-11.373, 4.799, -14.576], [-2.696, 4.754, -14.513], [-9.156, 0.894, -14.268], [-4.872, 3.512, -14.212], [-9.209, 3.528, -14.221], [-0.517, 3.473, -14.303], [-4.859, 0.884, -14.07], [-11.066, 0.986, -12.536], [-6.979, 0.877, -12.462], [-2.718, 0.905, -12.449], [-0.372, -0.114, -12.393], [-7.568, 3.387, -12.276], [-11.437, 3.481, -12.301], [-2.163, 3.407, -12.229], [-4.843, 2.221, -11.948], [-4.858, 3.308, -10.321], [-8.052, 3.267, -10.342], [-4.828, 0.058, -10.324], [-11.345, 3.269, -10.327], [-1.688, 3.246, -10.3], [-8.056, 5.202, -10.16], [-1.594, 5.2, -10.144], [-11.366, 5.2, -10.128], [-9.694, 2.612, -9.468], [-0.032, 2.622, -9.442], [-6.457, 2.625, -9.368], [-3.28, 2.612, -9.339], [-9.685, 0.63, -9.325], [-6.424, 0.642, -9.267], [-3.238, 0.628, -9.26], [-0.004, 0.656, -9.243], [-9.712, 3.228, -7.554], [-6.478, 3.237, -7.483], [-0.004, 3.233, -7.525], [-3.247, 3.234, -7.463], [-6.459, 5.213, -7.42], [-9.702, 5.206, -7.446], [-3.248, 5.21, -7.411], [-12.956, 5.204, -7.39], [-8.095, 0.629, -6.526], [-11.316, 0.629, -6.528], [-1.621, 0.63, -6.506], [-11.329, 2.612, -6.586], [-4.857, 0.634, -6.496], [-8.111, 2.609, -6.566], [-1.61, 2.607, -6.555], [-4.867, 2.607, -6.532], [-4.858, -0.004, -4.643], [-4.86, 3.247, -4.665], [-1.621, -0.005, -4.648], [-1.617, 3.243, -4.679], [-11.333, -0.002, -4.66], [-11.335, 3.241, -4.7], [-8.097, -0.001, -4.661], [-8.1, 3.243, -4.688], [-6.478, 2.62, -3.74], [-6.478, 0.64, -3.74], [-3.239, 2.62, -3.74], [-3.239, 0.64, -3.74], [0.0, 2.62, -3.74], [0.0, 0.64, -3.74], [-9.716, 2.62, -3.74], [-9.716, 0.64, -3.74], [-3.239, 0.008, -1.87], [-3.239, 3.253, -1.87], [0.0, 0.008, -1.87], [0.0, 3.253, -1.87], [-9.716, 0.008, -1.87], [-9.716, 3.253, -1.87], [-6.478, 0.008, -1.87], [-6.478, 3.253, -1.87], [-4.858, 2.62, -0.935], [-4.858, 0.64, -0.935], [-1.619, 2.62, -0.935], [-1.619, 0.64, -0.935], [-11.336, 2.62, -0.935], [-11.336, 0.64, -0.935], [-8.097, 2.62, -0.935], [-8.097, 0.64, -0.935], [-1.619, 0.008, 0.935], [-1.619, 3.253, 0.935], [-11.336, 0.008, 0.935], [-11.336, 3.253, 0.935], [-8.097, 0.008, 0.935], [-8.097, 3.253, 0.935], [-4.858, 0.008, 0.935], [-4.858, 3.253, 0.935], [-3.239, 2.62, 1.87], [-3.239, 0.64, 1.87], [0.0, 2.62, 1.87], [0.0, 0.64, 1.87], [-9.716, 2.62, 1.87], [-9.716, 0.64, 1.87], [-6.478, 2.62, 1.87], [-6.478, 0.64, 1.87], [0.0, 0.008, 3.74], [0.0, 3.253, 3.74], [-9.716, 0.008, 3.74], [-9.716, 3.253, 3.74], [-6.478, 0.008, 3.74], [-6.478, 3.253, 3.74], [-3.239, 0.008, 3.74], [-3.239, 3.253, 3.74], [-1.616, 2.613, 4.655], [-1.622, 0.637, 4.666], [-11.333, 2.617, 4.67], [-11.336, 0.637, 4.678], [-8.098, 2.612, 4.659], [-8.093, 0.633, 4.675], [-4.862, 2.608, 4.648], [-4.861, 0.63, 4.679], [-1.62, 5.232, 6.543], [-4.885, 5.222, 6.557], [-8.09, 5.225, 6.554], [-8.088, 3.249, 6.511], [-4.884, 3.246, 6.501], [-11.336, 5.244, 6.569], [-1.613, 3.252, 6.514], [-11.315, 3.26, 6.529], [-3.254, 2.602, 7.373], [-12.938, 2.617, 7.425], [-6.489, 2.602, 7.444], [-3.252, 0.63, 7.466], [-9.694, 2.611, 7.453], [-0.019, 0.646, 7.475], [-9.698, 0.636, 7.476], [-6.484, 0.621, 7.535], [-3.281, 3.262, 9.222], [-6.474, 3.241, 9.296], [-12.931, 3.304, 9.284], [-3.246, 5.238, 9.348], [-9.648, 3.267, 9.304], [-9.741, 5.256, 9.385], [-12.951, 0.06, 9.41], [-6.517, 5.23, 9.432], [-1.617, 2.652, 10.052], [-4.85, 2.563, 10.191], [-11.314, 2.595, 10.177], [-11.343, 0.708, 10.188], [-1.653, 0.735, 10.273], [-8.092, 2.646, 10.317], [-4.851, 0.58, 10.342], [-8.133, 0.681, 10.389], [-8.505, 4.969, 12.065], [-4.426, 5.127, 12.171], [-2.063, 1.076, 12.221], [-2.094, 3.784, 12.422], [-6.473, 3.583, 12.477], [-4.206, 2.459, 12.528], [-10.804, 3.824, 12.469], [-8.854, 1.154, 14.226], [-0.2, 1.171, 14.259], [-8.842, 3.732, 14.216], [-0.152, 3.78, 14.154], [-4.527, 3.817, 14.501], [-4.549, 1.094, 14.547], [-6.74, 5.05, 14.517], [-2.401, 2.42, 14.502], [-2.351, 5.075, 14.552], [-11.019, 5.113, 14.53], [-11.007, 2.44, 14.534], [-6.703, 2.413, 14.625], [-10.423, 3.767, 16.634], [-1.786, 3.742, 16.638], [-6.12, 3.769, 16.708], [-8.294, 5.1, 16.543], [-12.622, 5.086, 16.545], [-3.931, 5.069, 16.718], [-8.298, 2.441, 16.568], [-12.605, 2.437, 16.544], [-3.963, 2.446, 16.67], [-10.437, 1.137, 16.641], [-1.784, 1.153, 16.656], [-6.123, 1.128, 16.72], [-7.696, 3.766, 18.848], [-12.02, 3.755, 18.758], [-3.377, 3.749, 18.886], [-9.797, 5.062, 18.783], [-1.175, 5.059, 18.782], [-5.474, 5.061, 18.851], [-9.796, 2.452, 18.761], [-1.168, 2.454, 18.794], [-5.487, 2.452, 18.844], [-7.693, 1.144, 18.822], [-12.005, 1.146, 18.749], [-3.368, 1.155, 18.876], [-10.439, 3.744, 20.892], [-1.802, 3.761, 20.958], [-6.128, 3.761, 20.978], [-8.328, 5.098, 21.09], [-12.603, 5.099, 20.939], [-3.988, 5.097, 21.121], [-8.304, 2.425, 21.072], [-12.614, 2.413, 20.988], [-3.996, 2.446, 21.153], [-10.437, 1.162, 20.867], [-1.808, 1.153, 20.93], [-6.138, 1.143, 20.935]]}}], "notes_on_the_results": {"notes": ["at electron barriers under 0.37 eV the Fermi level is inside r²SCAN's own conduction band, whose electrons may hold the barrier up", "the search could add or remove atoms at the chemical potentials given, as if from a reservoir, and the interface energy includes what that gained; had the two crystals been their only source, with pure elements left over, the same cells would give 1.18 J/m², or less if those elements reacted in turn"]}, "run_times": ["structure search with the learned potential PET-MAD, 3 runs (99 to 212 atoms): 470 to 1,427 s each on 16 vCPUs (AMD EPYC).", "r²SCAN relaxation in our DFT code, 3 runs (99 to 212 atoms): 93 to 433 s each on 16 vCPUs (Intel Xeon).", "r²SCAN single point in our DFT code (212 atoms): 671 s on 60 vCPUs (Intel Xeon).", "r²SCAN single point in our DFT code, 2 runs (99 to 203 atoms): 108 to 439 s each on 16 vCPUs (AMD EPYC, Intel Xeon)."]}